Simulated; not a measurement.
{"formula": "BaRhSbF", "space_group": "P4/nmm", "property": "magnetic moments under pressure", "method": {"name": "r²SCAN, from cells of slightly less and more volume with the shape and atoms relaxed, at 0 K", "program": "dft", "known_error": "In our tests of r²SCAN on three strongly magnetic metals, the net moment's fall with pressure was within 12% of the measured one in two of them, but three times too small in YFe₂, and in 29 crystals whose d ln m/d ln V was 1 or more, another meta-GGA found no magnetic order in half, and typically differed by a factor of two in the rest."}, "notes": ["The values leave out spin–orbit coupling."], "caution": "Some of these results are doubtful; see the notes after them.", "values": {"log_moment_slope_with_log_volume": 3.4, "hydrostatic_bulk_modulus_GPa": 59.3}, "structure": {"origin_choice": 2, "cell": {"a": 4.431, "c": 9.348}, "sites": [["Ba", "2c", 0.25, 0.25, 0.3435], ["Rh", "2a", 0.75, 0.25, 0], ["Sb", "2c", 0.25, 0.25, 0.8543], ["F", "2b", 0.75, 0.25, 0.5]], "relaxed_in": "r²SCAN", "starting_structure": "a calculated one from the Alexandria database"}, "ground_state": {"method": "r²SCAN", "program": "dft", "energy_above_hull_meV_per_atom": 1, "magnetic_order": "ferromagnetic", "kind_of_order_is_decided_in_this_method": false}, "notes_on_the_results": {"notes": ["With 2% less and more volume (steps of 0.02 in ln V), and the shape and atoms relaxed, in the same magnetic order, the pressure changes by +1.24 and −1.13 GPa, which is a bulk modulus of 59.3 GPa. Each 1% of volume changes a by 0.25% and c by 0.50%.", "The integral of the spin density's size, which is 0.10 μB per atom, changes by −7.60% when squeezed and by +6.00% when stretched, so d ln m/d ln V is 3.40. The net moment changes by −0.032 and +0.025 μB per formula unit.", "Its elastic constants didn't settle whether the structure is mechanically stable, and these results are for it with its symmetry kept.", "The remaining notes are on the crystal's structure and ground state.", "The magnetic order is undecided, since the lowest states are too close to rank with confidence. DFT often gives a metal weak moments that the real one lacks, so this one's may not be real."]}, "run_times": {"this_property": ["r²SCAN relaxation in a fixed cell, 7 runs (8 atoms, 486 k-points, spin-polarised, 3 steps): 18 to 30 s each on 16 vCPUs (AMD EPYC), summing to 2.5 min."]}}